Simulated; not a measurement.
{"series": "Loss of an alkene from X in AlMe2X, in the gas", "what_changes": "the ligand X", "about": "These values are gathered from the members' own records, and the series may have further members that aren't given here. A pair of members is compared in the methods that have both. The methods disagree on it if two put it in opposite orders, each by more than any stated margin, and it's otherwise too close to tell if one is within that margin. Signs are counted likewise. A percentage is null where the mean size is within the margin. Agreement between methods doesn't show that they're right.", "quantities": [{"quantity": "the reaction's enthalpy at 298 K, in kJ/mol", "methods_and_checks": ["Single points, in Gaussian bases, on PBE0-D3(BJ) structures, with shared vibrational and spin–orbit terms. CCSD(T) is in a triple-zeta basis, with MP2's correction to quadruple zeta. A member may never have been made. The check that follows covers only the members that are marked as within it. On 16 measured enthalpies of reductive elimination (of H2, CH4, SiH4 or a halogen, mostly from groups 13 and 14), ωB97M-V is off by a mean of 11 kJ/mol (3.7%), and passes the marks that were set beforehand."], "members": [{"member": "AlMe2(NHEt) (X = NHEt, ethylamido)", "ωB97M-V": 61.7, "PBE0-D3(BJ)": 76.8, "r²SCAN-D4": 67.1, "ωB97M(2)": 63.8, "CCSD(T)": 58.4}, {"member": "AlMe2(NHiPr) (X = NHiPr, isopropylamido)", "ωB97M-V": 62.1, "PBE0-D3(BJ)": 73.0, "r²SCAN-D4": 64.6, "ωB97M(2)": 64.9, "CCSD(T)": 60.8}, {"member": "AlMe2(NHtBu) (X = NHtBu, tert-butylamido)", "ωB97M-V": 56.9, "PBE0-D3(BJ)": 63.1, "r²SCAN-D4": 56.5, "ωB97M(2)": 59.7, "CCSD(T)": 56.9}, {"member": "AlMe2(NEtMe) (X = NEtMe, ethylmethylamido)", "ωB97M-V": 75.3, "PBE0-D3(BJ)": 89.1, "r²SCAN-D4": 80.4, "ωB97M(2)": 77.6, "CCSD(T)": 72.3}, {"member": "AlMe2(NEt2) (X = NEt2, diethylamido)", "ωB97M-V": 70.7, "PBE0-D3(BJ)": 84.1, "r²SCAN-D4": 74.8, "ωB97M(2)": 72.9, "CCSD(T)": 68.0}, {"member": "AlMe2(NiPr2) (X = NiPr2, diisopropylamido)", "ωB97M-V": 58.5, "PBE0-D3(BJ)": 66.4, "r²SCAN-D4": 57.4, "ωB97M(2)": 59.9, "CCSD(T)": 56.7}, {"member": "AlMe2(OEt) (X = OEt, ethoxo)", "ωB97M-V": 51.9, "PBE0-D3(BJ)": 65.0, "r²SCAN-D4": 58.2, "ωB97M(2)": 52.5, "CCSD(T)": 46.3}, {"member": "AlMe2(OiPr) (X = OiPr, isopropoxo)", "ωB97M-V": 57.5, "PBE0-D3(BJ)": 66.2, "r²SCAN-D4": 61.6, "ωB97M(2)": 59.0, "CCSD(T)": 53.7}, {"member": "AlMe2(OtBu) (X = OtBu, tert-butoxo)", "ωB97M-V": 58.7, "PBE0-D3(BJ)": 62.8, "r²SCAN-D4": 59.9, "ωB97M(2)": 59.5, "CCSD(T)": 55.5}, {"member": "AlMe2(StBu) (X = StBu, tert-butanethiolato)", "ωB97M-V": 62.9, "PBE0-D3(BJ)": 71.2, "r²SCAN-D4": 63.4, "ωB97M(2)": 66.4, "CCSD(T)": 63.8}], "agreement": {"margin": 4.0, "all methods": {"on_each_member's_sign": {"agree": 10, "disagree": 0}, "on_each_pair's_order": {"agree": 23, "disagree": 1, "too_close_to_tell": 21}}, "PBE0-D3(BJ) against ωB97M-V": {"on_each_member's_sign": {"agree": 10, "disagree": 0}, "on_each_pair's_order": {"agree": 28, "disagree": 0, "too_close_to_tell": 17}, "mean_difference": 10.2, "mean_absolute_difference_as_percent_of_the_mean_size": 16.5, "mean_absolute_difference_in_changes_between_members_as_percent_of_their_mean_size": 56.4}, "r²SCAN-D4 against ωB97M-V": {"on_each_member's_sign": {"agree": 10, "disagree": 0}, "on_each_pair's_order": {"agree": 25, "disagree": 0, "too_close_to_tell": 20}, "mean_difference": 2.77, "mean_absolute_difference_as_percent_of_the_mean_size": 5.0, "mean_absolute_difference_in_changes_between_members_as_percent_of_their_mean_size": 40.4}, "ωB97M(2) against ωB97M-V": {"on_each_member's_sign": {"agree": 10, "disagree": 0}, "on_each_pair's_order": {"agree": 32, "disagree": 0, "too_close_to_tell": 13}, "mean_difference": 2.0, "mean_absolute_difference_as_percent_of_the_mean_size": 3.2, "mean_absolute_difference_in_changes_between_members_as_percent_of_their_mean_size": 14.3}, "CCSD(T) against ωB97M-V": {"on_each_member's_sign": {"agree": 10, "disagree": 0}, "on_each_pair's_order": {"agree": 30, "disagree": 0, "too_close_to_tell": 15}, "mean_difference": -2.38, "mean_absolute_difference_as_percent_of_the_mean_size": 4.2, "mean_absolute_difference_in_changes_between_members_as_percent_of_their_mean_size": 28.6}}}, {"quantity": "the saddle point's enthalpy over the separate reactants at 298 K, in kJ/mol", "methods_and_checks": ["Single points, in Gaussian bases, on PBE0-D3(BJ) structures, with shared vibrational and spin–orbit terms. CCSD(T) is in a triple-zeta basis, with MP2's correction to quadruple zeta. A member may never have been made. The check that follows covers only the members that are marked as within it. A check on 9 measured activation energies (of β-hydride elimination from alkyls of B, Al and Ga, and of the decay of SiH4, Si2H6 and GeH4) missed its marks, as only 5 gave a saddle in PBE0. With ωB97M-V added for such saddles, 9 of the same cases give one, and ωB97M-V is off by a mean of 10 kJ/mol (6.3%), and most on Si2H6, whose saddle lies under its products. Its changes between like molecules are 83% off, and too few are clear for a verdict."], "members": [{"member": "AlMe2(NHiPr) (X = NHiPr, isopropylamido)", "ωB97M-V": 300.2, "PBE0-D3(BJ)": 291.1, "r²SCAN-D4": 289.5, "ωB97M(2)": 306.2, "CCSD(T)": 306.0}, {"member": "AlMe2(NHtBu) (X = NHtBu, tert-butylamido)", "ωB97M-V": 297.5, "PBE0-D3(BJ)": 288.7, "r²SCAN-D4": 288.5, "ωB97M(2)": 304.0, "CCSD(T)": 304.4}, {"member": "AlMe2(NEtMe) (X = NEtMe, ethylmethylamido)", "note": "PBE0-D3(BJ) gave no saddle here that could be followed down to both sides, so for this barrier the structures and vibrations of the saddle and the reactants are ωB97M-V's.", "ωB97M-V": 293.9, "PBE0-D3(BJ)": 288.0, "r²SCAN-D4": 285.1, "ωB97M(2)": 297.1, "CCSD(T)": 296.2}, {"member": "AlMe2(NEt2) (X = NEt2, diethylamido)", "ωB97M-V": 289.4, "PBE0-D3(BJ)": 280.2, "r²SCAN-D4": 276.9, "ωB97M(2)": 293.2, "CCSD(T)": 292.9}, {"member": "AlMe2(NiPr2) (X = NiPr2, diisopropylamido)", "ωB97M-V": 276.7, "PBE0-D3(BJ)": 267.8, "r²SCAN-D4": 265.4, "ωB97M(2)": 281.2, "CCSD(T)": 281.9}, {"member": "AlMe2(OEt) (X = OEt, ethoxo)", "ωB97M-V": 267.2, "PBE0-D3(BJ)": 264.3, "r²SCAN-D4": 251.4, "ωB97M(2)": 268.8, "CCSD(T)": 271.4}, {"member": "AlMe2(OiPr) (X = OiPr, isopropoxo)", "ωB97M-V": 262.5, "PBE0-D3(BJ)": 257.6, "r²SCAN-D4": 242.8, "ωB97M(2)": 264.0, "CCSD(T)": 267.5}, {"member": "AlMe2(OtBu) (X = OtBu, tert-butoxo)", "ωB97M-V": 254.7, "PBE0-D3(BJ)": 247.6, "r²SCAN-D4": 231.7, "ωB97M(2)": 255.3, "CCSD(T)": 260.6}, {"member": "AlMe2(StBu) (X = StBu, tert-butanethiolato)", "ωB97M-V": 235.9, "PBE0-D3(BJ)": 217.6, "r²SCAN-D4": 196.9, "ωB97M(2)": 241.7, "CCSD(T)": 240.5}], "agreement": {"margin": 4.0, "all methods": {"on_each_member's_sign": {"agree": 9, "disagree": 0}, "on_each_pair's_order": {"agree": 30, "disagree": 0, "too_close_to_tell": 6}}, "PBE0-D3(BJ) against ωB97M-V": {"on_each_member's_sign": {"agree": 9, "disagree": 0}, "on_each_pair's_order": {"agree": 32, "disagree": 0, "too_close_to_tell": 4}, "mean_difference": -8.34, "mean_absolute_difference_as_percent_of_the_mean_size": 3.0, "mean_absolute_difference_in_changes_between_members_as_percent_of_their_mean_size": 17.6}, "r²SCAN-D4 against ωB97M-V": {"on_each_member's_sign": {"agree": 9, "disagree": 0}, "on_each_pair's_order": {"agree": 34, "disagree": 0, "too_close_to_tell": 2}, "mean_difference": -16.6, "mean_absolute_difference_as_percent_of_the_mean_size": 6.0, "mean_absolute_difference_in_changes_between_members_as_percent_of_their_mean_size": 39.4}, "ωB97M(2) against ωB97M-V": {"on_each_member's_sign": {"agree": 9, "disagree": 0}, "on_each_pair's_order": {"agree": 33, "disagree": 0, "too_close_to_tell": 3}, "mean_difference": 3.72, "mean_absolute_difference_as_percent_of_the_mean_size": 1.4, "mean_absolute_difference_in_changes_between_members_as_percent_of_their_mean_size": 9.9}, "CCSD(T) against ωB97M-V": {"on_each_member's_sign": {"agree": 9, "disagree": 0}, "on_each_pair's_order": {"agree": 32, "disagree": 0, "too_close_to_tell": 4}, "mean_difference": 4.82, "mean_absolute_difference_as_percent_of_the_mean_size": 1.8, "mean_absolute_difference_in_changes_between_members_as_percent_of_their_mean_size": 6.2}}}]}